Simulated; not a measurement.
{"formula": "C22H28N6O8Zn", "space_group": "P-1", "property": "refractive index and optical absorption", "method": {"name": "r²SCAN+rVV10 by independent particles, moved to HSE06's gap, without excitons, local fields, phonons or spin–orbit coupling", "program": "dft", "known_error": "In our tests on 54 crystals with direct gaps over 1.2 eV, it missed the refractive index measured below the gap by 3% on average, while Abbe numbers were about a quarter too high, and absorption near the edge was often only half the measured."}, "notes": ["Local fields would lower the index and the absorption most for light polarised perpendicular to its chains.", "The onsets share the error of HSE06's gap. In our tests on 150 semiconductors to which it gave 1 to 4 eV, HSE06 missed the measured gap by 0.3 eV on average, and was up to about 1 eV too narrow in ionic ones.", "Coordinates of k are in the reciprocal axes of the conventional cell.", "The remaining notes are on the crystal's structure and ground state.", "The gap in r²SCAN+rVV10 is typically 20 to 30% too narrow, by our tests."], "structure": {"cell": {"a": 6.164, "b": 6.92, "c": 13.536, "alpha": 89.47, "beta": 81.11, "gamma": 75.9}, "sites": [["N", "2i", 0.1626, 0.9905, 0.8522], ["N", "2i", 0.2308, 0.9446, 0.6912], ["N", "2i", 0.4364, 0.8893, 0.7214], ["H", "2i", 0.0088, 0.3386, 0.075], ["H", "2i", 0.0797, 0.4385, 0.202], ["H", "2i", 0.0666, 0.8349, 0.4183], ["H", "2i", 0.1098, 0.9404, 0.2349], ["H", "2i", 0.1356, 0.068, 0.407], ["H", "2i", 0.2136, 0.2999, 0.9904], ["H", "2i", 0.2552, 0.3901, 0.3499], ["H", "2i", 0.307, 0.6556, -0.0153], ["H", "2i", 0.268, 0.7585, 0.5688], ["H", "2i", 0.3382, 0.734, 0.0904], ["H", "2i", 0.3468, 0.986, 0.5444], ["H", "2i", 0.3852, 0.3421, 0.4703], ["H", "2i", 0.4376, 0.7023, 0.3768], ["H", "2i", 0.5143, 0.8892, 0.868], ["Zn", "1a", 0, 0, 0], ["C", "2i", 0.0097, 0.9914, 0.4432], ["C", "2i", 0.0253, 0.5167, 0.7263], ["C", "2i", 0.0519, 0.4841, 0.546], ["C", "2i", 0.0684, 0.0048, 0.7694], ["C", "2i", 0.0753, 0.4578, 0.3591], ["C", "2i", 0.2192, 0.9184, 0.5861], ["C", "2i", 0.257, 0.4324, 0.7208], ["C", "2i", 0.2828, 0.3924, 0.5418], ["C", "2i", 0.3699, 0.4088, 0.8124], ["C", "2i", 0.3834, 0.3675, 0.6273], ["C", "2i", 0.3877, 0.9192, 0.8191], ["O", "2i", 0.143, 0.234, 0.0465], ["O", "2i", 0.2498, 0.4815, 0.8951], ["O", "2i", 0.2893, 0.7765, 0.0249], ["O", "2i", 0.4253, 0.6815, 0.1974]], "relaxed_in": "r²SCAN+rVV10", "starting_structure": "a measured one from the Crystallography Open Database"}, "values": {"refractive_index_at_long_wavelengths": 1.78, "electronic_permittivity": 3.17, "refractive_index_at_589_nm": 1.84, "refractive_index_at_589_nm_by_polarisation": {"at 13° from b": 1.55, "at 41° from a": 1.87, "at 22° from c": 2.06}, "birefringence_at_long_wavelengths": 0.418, "birefringence_at_589_nm": 0.512, "abbe_number": 16, "onset_of_direct_absorption_at_1_per_μm_eV": 3.69, "onset_above_band_gap_eV": 0.0, "onset_of_direct_absorption_at_10_per_μm_eV": 3.7, "direct_absorption_at_589_nm_per_μm": 0, "efficiency_of_an_ideal_solar_cell_0.5_μm_thick_by_direct_absorption_percent": 0.6}, "ground_state": {"method": "r²SCAN+rVV10", "program": "dft", "energy_above_hull_meV_per_atom": 160, "magnetic_order": "none"}, "notes_on_the_results": {"notes": ["Every transition is moved up by 0.66 eV, which makes the least direct gap 3.69 eV, as in HSE06. That is also its band gap.", "The transition across r²SCAN+rVV10's least direct gap, at the zone-boundary point k = (0.5, 0, 0.5), is allowed: its Kane energy 2|p|²/m is 1.93 eV, as a mean over polarisations.", "Some polarisation reaches 1 per μm at 3.69 eV, and each has done so by 4.67 eV. But they don't all reach it at once until 5.48 eV.", "Up to 11 eV, the mean ε₂, smoothed, has 5 peaks, of which the lowest in energy and the most prominent are 3.3 at 3.9 eV, 1.9 at 5.7 eV, 2.4 at 6.5 eV and 1.9 at 8.1 eV.", "The remaining notes are on the crystal's structure and ground state.", "Its volume ends 6% smaller than in the measured structure from which it began. The calculation leaves out thermal and zero-point expansion."]}, "run_times": {"this_property": ["HSE06 single point with band energies (65 atoms, 12 k-points, bands at 6 k-points): 44 s on 16 vCPUs (AMD EPYC).", "r²SCAN+rVV10 single point with independent-particle optics, 2 runs (65 atoms, 32 k-points): 33 s (1 k-point for the optics, 88 empty bands) and 8.2 min (144 empty bands) on 16 vCPUs (AMD EPYC).", "Together these used 2.5 vCPU-hours."]}}